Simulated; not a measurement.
{"material": "amorphous SiO₂/largely crystalline HfO₂ with an oxide layer of 50% Ba and 50% In, at 3.6×10¹⁴ cations/cm²", "family": "thinner and thicker dipole layers between amorphous silica and largely crystalline hafnia", "design": {"dopant": "Ba", "codopant": "In", "share": 50, "cations": 4}, "added_cations_1e14_per_cm2": {"Ba": 1.81, "In": 1.81}, "method": "Learned potentials made this structure. NEP89 quenched the two films, and PET-MAD relaxed them, and then, with every mass set to 25 u, melted the middle of the stack at 5000 K, held it at 3200 K for 4.5 ps, cooled it to 1400 K in 9 ps and then to 100 K, and relaxed it. r²SCAN at 500 eV (PAW, Γ point, dipole correction) then relaxed it for up to 12 steps, towards 0.12 eV/Å. Atoms tagged 0 stayed where the potentials put them, and those tagged 2 moved as one body. The undoped stacks' and crystalline oxides' values were calculated beforehand in the DFT code, with the same PAW files. A threshold shift is the vacuum step of a blank, which is the same stack with a layer of HfO₂, less this stack's. The blank's layer has as many cations as this one. What HSE06 adds to the blank is taken from a blank with eight. No cell was tested for whether bonds still join the silica to the hafnia.", "check_against_measurements": "At this dose the method failed its check. With La, Al and Y, mean shifts from the blank were 0.165 V off, where predicting no shift gives 0.166, though the three came out in the measured order. From the stack with no layer, which wasn't the check's zero, they were 0.05 V off. The measured values were interpolated or scaled from other doses, and the other elements and quantities are unchecked at this one. No measured shift was compared for Ba. No measured shift was compared for In.", "limits": "There is no silicon channel, gate metal or fixed charge, and the layer was put at the interface by hand. The potentials have no explicit long-range electrostatics. PET-MAD's energies favour large dipoles more than r²SCAN's do, so it probably exaggerates differences between layers. The slab's free faces can set its gap. The melt's height is fixed by an assumed volume for each oxide, which the added thickness mostly repeats.", "note": "This is one small glass. Its step scatters from glass to glass by 0.6 to 1.2 V, depending on the layer, so only the mean of many is a prediction. A state's shares are as the DFT code divides it among the atoms, and another division would give other shares.", "zero_of_the_shifts": "The blank only adds HfO₂ to HfO₂, which should shift nothing, yet its vacuum step lies 0.21 ± 0.05 V from that of the stack with no layer, for an unknown cause. So the zero of these shifts is unsure by about that much, and those from the blank were mostly more negative than the measured ones.", "threshold_shift_of_all_cells_V": {"mean": -0.468, "standard_error": 0.082, "cells": 128, "mean_from_the_stack_with_no_layer": -0.255}, "r2SCAN": {"vacuum_step_hafnia_less_silica_eV": -1.245, "slab_gap_eV": 3.023, "highest_filled_state_shares": {"O": 0.93, "Si": 0.06, "Hf": 0.0, "Ba": 0.01, "In": 0.0}, "lowest_empty_state_shares": {"O": 0.52, "Si": 0.04, "Hf": 0.04, "Ba": 0.01, "In": 0.38}, "threshold_shift_V": -0.136, "largest_force_left_eV_per_angstrom": 0.116, "dopants": {"Ba": {"effective_coordination_number": 5.61, "oxygen_bond_angstrom": 2.766, "share_of_its_oxygens_on_Si": 0.77, "share_of_its_oxygens_on_Hf": 0.31}, "In": {"effective_coordination_number": 4.23, "oxygen_bond_angstrom": 2.093, "share_of_its_oxygens_on_Si": 0.78, "share_of_its_oxygens_on_Hf": 0.33}}, "Si_O_Si_bridges": 43, "oxygens_on_one_Si": 10, "O_O_bonds": 0}, "structure_from_the_learned_potentials": {"cell_angstrom": [10.5, 10.5, 28.0], "elements": "O O Si O O O O O O O Si O O O Si Si O O Si Si O O Si Si O O Si O Si Si O Si Si Si Si Si O Si Si O Si O Si O O O O O Si O O O O O O Si O O O O O O O Si O O Si O O O O O Hf O O Hf O O O O O Hf Hf Hf O Hf O O O O Hf O O O Hf O O Hf Hf O O O O O O O Hf O O O Hf Hf Hf O O O O O O O O Hf O O O Hf Hf Hf O Hf O Hf O O Hf O O O O Hf Hf Hf O O Ba O In Ba O O O O In", "tags": "010111010010110100001001011111000111000000000101000011110111110111111000211212212211112222212211112211211212211121122121221121121222211211221221111111111", "positions_angstrom": [[8.918, 8.432, 8.367], [4.631, 8.511, 11.83], [9.775, 1.052, 7.133], [8.243, 0.052, 10.216], [8.879, 8.166, 11.06], [5.627, 0.407, 11.004], [4.837, 8.443, 7.965], [9.524, 6.754, 13.114], [6.283, 1.078, 8.581], [0.777, 1.049, 6.546], [3.336, 7.407, 15.406], [5.702, 6.305, 5.536], [0.63, 0.292, 11.199], [4.974, 6.716, 9.949], [7.134, 6.383, 6.409], [0.218, 0.283, 12.816], [3.78, 4.45, 5.281], [2.109, 9.531, 5.421], [1.842, 8.138, 6.262], [5.511, 2.351, 7.935], [3.728, 8.607, 14.378], [2.535, 3.349, 7.235], [4.111, 5.93, 5.932], [7.708, 4.23, 10.301], [6.579, 3.515, 7.712], [10.018, 9.356, 13.123], [0.462, 1.392, 9.979], [2.848, 6.494, 11.342], [8.934, 8.232, 12.701], [8.309, 8.923, 9.773], [4.159, 5.885, 7.556], [8.142, 3.76, 7.434], [2.794, 3.078, 8.804], [9.402, 2.745, 12.036], [2.076, 5.047, 11.212], [9.682, 5.532, 12.061], [8.94, 2.442, 6.834], [2.239, 0.499, 6.119], [9.228, 8.556, 6.776], [8.087, 7.658, 6.007], [5.133, 6.892, 8.399], [8.111, 5.044, 6.409], [3.501, 2.99, 5.971], [4.367, 2.756, 9.004], [4.866, 2.257, 6.461], [10.44, 2.699, 10.794], [2.849, 6.98, 5.613], [6.154, 4.285, 10.249], [3.508, 9.333, 8.294], [3.264, 0.193, 7.4], [6.653, 6.576, 7.951], [2.259, 8.384, 7.831], [6.672, 8.978, 9.556], [0.535, 5.563, 11.21], [2.488, 4.088, 12.426], [4.26, 10.013, 11.261], [0.204, 7.961, 6.319], [2.467, 4.349, 9.77], [7.948, 2.915, 11.361], [5.196, 6.136, 12.568], [1.992, 6.533, 15.298], [9.585, 1.473, 12.998], [8.663, 4.085, 8.945], [6.666, 0.108, 9.805], [3.509, 9.761, 9.847], [8.393, 5.472, 11.113], [4.394, 6.906, 11.408], [1.89, 1.826, 9.336], [9.725, 4.105, 12.924], [9.102, 10.183, 6.524], [2.8, 1.732, 5.188], [9.939, 0.973, 8.753], [10.303, 8.017, 22.385], [5.076, 10.419, 19.044], [8.547, 2.644, 18.995], [6.802, 2.769, 22.388], [3.336, 5.394, 17.342], [1.555, 4.063, 22.759], [3.302, 1.294, 20.998], [5.021, 7.898, 18.814], [10.301, 9.269, 20.802], [3.302, 2.768, 22.385], [5.232, 1.116, 17.115], [10.316, 9.042, 18.684], [3.215, 0.139, 17.177], [8.585, 6.482, 17.586], [8.553, 1.624, 22.812], [3.302, 6.545, 21.0], [6.804, 6.544, 20.999], [8.551, 9.312, 22.76], [8.553, 5.432, 21.287], [8.539, 10.424, 19.154], [10.303, 6.547, 20.996], [1.551, 1.622, 22.81], [1.462, 1.281, 17.581], [4.764, 1.186, 15.196], [1.566, 10.424, 19.167], [10.286, 3.814, 18.673], [3.303, 8.018, 22.387], [5.052, 1.622, 22.811], [10.246, 2.437, 17.078], [10.238, 7.654, 17.144], [10.302, 1.295, 20.999], [10.3, 10.458, 17.233], [6.874, 5.142, 17.218], [5.053, 6.872, 22.812], [5.216, 6.369, 17.499], [6.802, 9.268, 20.803], [10.302, 4.019, 20.805], [2.623, 2.787, 16.844], [6.799, 9.032, 18.66], [8.586, 1.208, 17.573], [6.804, 8.017, 22.386], [1.473, 5.178, 19.094], [10.318, 5.168, 17.097], [5.048, 4.063, 22.76], [8.549, 4.064, 22.762], [4.804, 6.616, 15.405], [6.803, 1.295, 21.0], [4.91, 2.661, 18.471], [8.555, 6.872, 22.812], [5.052, 0.182, 21.287], [8.558, 7.903, 19.018], [1.481, 2.618, 19.082], [3.302, 4.018, 20.802], [3.2, 3.811, 18.585], [6.752, 3.712, 18.637], [1.551, 0.182, 21.284], [5.125, 5.104, 19.149], [5.052, 5.432, 21.287], [5.052, 9.312, 22.76], [8.551, 0.183, 21.286], [6.802, 4.017, 20.804], [1.597, 7.938, 18.875], [3.319, 9.189, 18.655], [1.55, 9.313, 22.758], [6.898, 10.373, 17.133], [8.61, 5.178, 19.14], [3.303, 9.267, 20.802], [10.303, 2.768, 22.388], [1.474, 6.499, 17.447], [1.552, 5.433, 21.287], [1.551, 6.872, 22.812], [6.951, 2.361, 17.042], [4.938, 3.113, 11.976], [7.515, 8.502, 13.409], [3.262, 0.159, 14.34], [1.351, 3.949, 14.776], [1.305, 0.641, 13.97], [6.916, 7.619, 17.111], [3.524, 0.433, 12.309], [3.216, 7.946, 16.947], [5.758, 7.67, 13.817]]}, "structure_after_r2SCAN": {"cell_angstrom": [10.5, 10.5, 28.0], "elements": "O O Si O O O O O O O Si O O O Si Si O O Si Si O O Si Si O O Si O Si Si O Si Si Si Si Si O Si Si O Si O Si O O O O O Si O O O O O O Si O O O O O O O Si O O Si O O O O O Hf O O Hf O O O O O Hf Hf Hf O Hf O O O O Hf O O O Hf O O Hf Hf O O O O O O O Hf O O O Hf Hf Hf O O O O O O O O Hf O O O Hf Hf Hf O Hf O Hf O O Hf O O O O Hf Hf Hf O O Ba O In Ba O O O O In", "tags": "010111010010110100001001011111000111000000000101000011110111110111111000211212212211112222212211112211211212211121122121221121121222211211221221111111111", "positions_angstrom": [[8.918, 8.432, 8.367], [4.673, 8.496, 11.808], [9.775, 1.052, 7.133], [8.227, 0.057, 10.22], [8.84, 8.162, 11.056], [5.594, 0.406, 11.001], [4.837, 8.443, 7.965], [9.496, 6.739, 13.09], [6.283, 1.078, 8.581], [0.777, 1.049, 6.546], [3.173, 7.223, 15.129], [5.702, 6.305, 5.536], [0.598, 0.292, 11.19], [4.967, 6.706, 9.934], [7.134, 6.383, 6.409], [0.151, 0.278, 12.789], [3.78, 4.45, 5.281], [2.109, 9.531, 5.421], [1.842, 8.138, 6.262], [5.511, 2.351, 7.935], [3.633, 8.496, 14.235], [2.535, 3.349, 7.235], [4.111, 5.93, 5.932], [7.68, 4.244, 10.279], [6.579, 3.515, 7.712], [9.984, 9.345, 13.114], [0.459, 1.397, 9.974], [2.895, 6.46, 11.38], [8.904, 8.215, 12.696], [8.291, 8.93, 9.768], [4.159, 5.885, 7.556], [8.142, 3.76, 7.434], [2.794, 3.078, 8.804], [9.351, 2.737, 11.995], [2.11, 5.031, 11.184], [9.685, 5.525, 12.037], [8.94, 2.442, 6.834], [2.239, 0.499, 6.119], [9.228, 8.556, 6.776], [8.087, 7.658, 6.007], [5.133, 6.892, 8.399], [8.111, 5.044, 6.409], [3.501, 2.99, 5.971], [4.367, 2.756, 9.004], [4.866, 2.257, 6.461], [10.417, 2.698, 10.783], [2.849, 6.98, 5.613], [6.129, 4.303, 10.235], [3.508, 9.333, 8.294], [3.264, 0.193, 7.4], [6.653, 6.576, 7.951], [2.259, 8.384, 7.831], [6.659, 8.982, 9.549], [0.569, 5.552, 11.243], [2.544, 4.012, 12.339], [4.238, 9.986, 11.26], [0.204, 7.961, 6.319], [2.432, 4.378, 9.711], [7.902, 2.914, 11.326], [5.31, 6.12, 12.507], [1.813, 6.387, 14.999], [9.503, 1.458, 12.954], [8.663, 4.085, 8.945], [6.647, 0.11, 9.813], [3.491, 9.738, 9.845], [8.41, 5.468, 11.074], [4.441, 6.887, 11.404], [1.889, 1.83, 9.343], [9.682, 4.088, 12.887], [9.102, 10.183, 6.524], [2.8, 1.732, 5.188], [9.939, 0.973, 8.753], [10.131, 7.832, 22.054], [4.878, 10.247, 18.698], [8.402, 2.452, 18.668], [6.63, 2.584, 22.057], [3.152, 5.156, 17.015], [1.384, 3.877, 22.428], [3.131, 1.109, 20.667], [4.864, 7.724, 18.522], [10.129, 9.083, 20.471], [3.131, 2.582, 22.055], [5.103, 1.004, 16.843], [10.133, 8.854, 18.353], [3.035, -0.113, 16.742], [8.4, 6.303, 17.237], [8.381, 1.438, 22.481], [3.131, 6.36, 20.669], [6.632, 6.359, 20.668], [8.379, 9.127, 22.429], [8.381, 5.246, 20.956], [8.366, 10.24, 18.817], [10.132, 6.361, 20.665], [1.38, 1.436, 22.479], [1.292, 1.085, 17.243], [4.716, 1.168, 14.934], [1.421, 10.246, 18.817], [10.122, 3.628, 18.35], [3.131, 7.833, 22.056], [4.88, 1.436, 22.48], [10.108, 2.26, 16.747], [10.066, 7.475, 16.826], [10.13, 1.11, 20.668], [10.126, 10.268, 16.913], [6.685, 4.98, 16.894], [4.881, 6.686, 22.481], [5.014, 6.191, 17.214], [6.63, 9.082, 20.472], [10.13, 3.834, 20.474], [2.567, 2.523, 16.575], [6.624, 8.862, 18.322], [8.43, 1.034, 17.238], [6.632, 7.832, 22.056], [1.306, 4.99, 18.775], [10.148, 4.988, 16.785], [4.876, 3.877, 22.429], [8.377, 3.879, 22.431], [4.617, 6.401, 15.14], [6.631, 1.11, 20.669], [4.785, 2.497, 18.225], [8.383, 6.686, 22.481], [4.881, -0.004, 20.956], [8.364, 7.716, 18.669], [1.31, 2.429, 18.747], [3.13, 3.833, 20.471], [3.046, 3.61, 18.289], [6.616, 3.559, 18.324], [1.379, -0.003, 20.953], [4.95, 4.929, 18.835], [4.88, 5.247, 20.956], [4.88, 9.127, 22.429], [8.379, -0.002, 20.956], [6.63, 3.832, 20.473], [1.415, 7.755, 18.563], [3.148, 8.998, 18.328], [1.379, 9.127, 22.427], [6.731, 10.218, 16.812], [8.422, 4.994, 18.799], [3.131, 9.081, 20.472], [10.131, 2.583, 22.057], [1.294, 6.317, 17.142], [1.38, 5.247, 20.956], [1.379, 6.686, 22.481], [6.804, 2.217, 16.74], [5.011, 3.069, 12.061], [7.506, 8.486, 13.443], [3.147, 0.045, 14.325], [1.326, 3.723, 14.578], [1.213, 0.666, 13.958], [6.716, 7.463, 16.744], [3.447, 0.361, 12.3], [3.072, 7.689, 16.7], [5.751, 7.639, 13.827]]}, "run_times": ["melt and quench of 2 cells with the learned potential PET-MAD, 64 runs (153 atoms): 2,117 to 4,718 s each on 4 vCPUs (AMD EPYC, Intel Xeon).", "r²SCAN relaxation, 128 runs (153 atoms): 93 to 873 s each on 16 vCPUs (AMD EPYC, Intel Xeon).", "HSE06 single point, 4 runs (153 atoms): 339 to 853 s each on 16 vCPUs (AMD EPYC, Intel Xeon)."]}